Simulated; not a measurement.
{"material": "amorphous Si₀.₇Ge₀.₃O₂ on 4H-SiC", "family": "amorphous insulators on GaN and silicon carbide", "design": {"channel": "4H-SiC", "host": "Si", "guest": "Ge", "share": 0.3, "nitrogen": 0}, "what": "one periodic stack of amorphous Si₀.₇Ge₀.₃O₂ and 4H-SiC(0001), with two interfaces", "formula": "C120Ge11H24O84Si145", "method": "Quenched from the melt with the learned potential PET-MAD, and partly relaxed in r²SCAN with the channel's inner planes held. The barriers use this stack's line-up, HSE06 edges for the channel, and dielectric-dependent PBE0 edges for the vibrating glass. The channel is two mirrored halves, whose backs are capped with hydrogen and face each other across a gap.", "check_against_measurements": {"summary": "Barriers for holes were compared with 18 photoemission values from three groups, mostly of simple oxides on GaN. A change of insulator within one group's values was 0.63 eV off, against 1.03 eV for predicting no change, but among the metal oxides alone it was hardly better than predicting no change. Barriers for electrons failed the same check (1.6 eV off, no better than no change), and oxynitrides, the interface's own dipole and the other properties are unchecked.", "properties": {"barrier for holes": {"bar": "missed, with an error in a change of 0.63 eV, where 0.5 was allowed and predicting no change gives 1.03", "least_change_taken_as_resolved": "0.65 eV"}}, "failed": {"barrier for electrons": "an error in a change of 1.63 eV, against a bar of 0.50 and 1.60 for predicting no change"}}, "known_limit": "Against 12 measured cases on GaN and SiC, ten of this method's conduction edges were within about 0.8 eV, as often high as low. MgO's was about 3 eV too low, and that of an oxide of Al and Ti 1.5 eV too high. So a change in the barrier for electrons between insulators was no better than predicting none.", "caveats": ["By our own rule, a cell is partly crystallised if its cations' strongest Bragg peak is over half a perfect crystal's. Glassy ones have 0.15 to 0.4 of it, and some lie between.", "The hybrid's gaps of these glasses can miss those of real films by about 2 eV either way. Silica's is 9.9 eV against a measured 8.9 (Afanas'ev and Stesmans, 2000), and MgO's barriers on GaN are 2.3 eV for holes and 0.1 for electrons, against a measured 1.2 and 2.8 (Supardan and colleagues, 2019)."], "against_photoemission": "This very pair wasn't compared. In the check's SiO₂ on 4H-SiC, the insulator's conduction edge over the channel's valence edge is 0.13 eV above one group's measured value, and the barrier for holes is 0.88 eV above one group's measured value. This design may miss by another amount.", "quench_ps": 13.8, "partly_crystallised": false, "strongest_bragg_peak_of_the_cations": 0.242, "barriers_ev": {"electrons": 2.57, "holes": 2.448}, "r2scan_gap_at_one_k_point_ev": 0.018, "largest_force_left_ev_angstrom": 0.11, "structure_from_learned_potential": {"lattice_angstrom": [[9.228, 5.328, 0.0], [-9.228, 5.328, 0.0], [0.0, 0.0, 46.968]], "sites_fractional": [["Si", 0.0016, 0.5008, 0.5864], ["Si", 0.1691, 0.8383, 0.5841], ["Si", 0.9989, 0.0037, 0.5827], ["Si", 0.1644, 0.3363, 0.5819], ["Si", 0.3371, 0.6737, 0.5838], ["Si", 0.3289, 0.1673, 0.5824], ["Si", 0.4884, 0.4948, 0.5811], ["Si", 0.6677, 0.8343, 0.584], ["Si", 0.5096, 0.0102, 0.5863], ["Si", 0.6599, 0.3407, 0.5841], ["Si", 0.8384, 0.6699, 0.5866], ["Si", 0.8321, 0.1723, 0.5844], ["C", 0.1663, 0.6689, 0.5713], ["C", 0.3379, 0.0032, 0.5712], ["C", 0.1651, 0.1691, 0.5685], ["C", 0.3291, 0.5052, 0.5688], ["C", 0.5036, 0.8404, 0.5708], ["C", 0.4952, 0.3323, 0.5682], ["C", 0.6663, 0.6643, 0.5717], ["C", 0.832, 0.0034, 0.5703], ["C", 0.6675, 0.1752, 0.5707], ["C", 0.8349, 0.5028, 0.5721], ["C", 0.0001, 0.8357, 0.5708], ["C", 0.9981, 0.3362, 0.5702], ["Si", 0.1662, 0.6666, 0.5306], ["Si", 0.3348, 0.0004, 0.5305], ["Si", 0.1664, 0.1669, 0.5293], ["Si", 0.3323, 0.5011, 0.5293], ["Si", 0.5007, 0.8352, 0.5304], ["Si", 0.4993, 0.3325, 0.5291], ["Si", 0.6674, 0.6663, 0.5306], ["Si", 0.833, 0.0009, 0.5302], ["Si", 0.6665, 0.1682, 0.5305], ["Si", 0.8339, 0.5005, 0.531], ["Si", 0.9997, 0.8333, 0.5304], ["Si", 0.9991, 0.3339, 0.5302], ["C", 0.1667, 0.5, 0.5166], ["C", 0.3333, 0.8333, 0.5166], ["C", 0.1667, 1.0, 0.5166], ["C", 0.3333, 0.3333, 0.5166], ["C", 0.5, 0.6667, 0.5166], ["C", 0.5, 0.1667, 0.5166], ["C", 0.6667, 0.5, 0.5166], ["C", 0.8333, 0.8333, 0.5166], ["C", 0.6667, 1.0, 0.5166], ["C", 0.8333, 0.3333, 0.5166], ["C", 0.0, 0.6667, 0.5166], ["C", 0.0, 0.1667, 0.5166], ["Si", 0.1667, 0.5, 0.4762], ["Si", 0.3333, 0.8333, 0.4762], ["Si", 0.1667, 1.0, 0.4762], ["Si", 0.3333, 0.3333, 0.4762], ["Si", 0.5, 0.6667, 0.4762], ["Si", 0.5, 0.1667, 0.4762], ["Si", 0.6667, 0.5, 0.4762], ["Si", 0.8333, 0.8333, 0.4762], ["Si", 0.6667, 1.0, 0.4762], ["Si", 0.8333, 0.3333, 0.4762], ["Si", 0.0, 0.6667, 0.4762], ["Si", 0.0, 0.1667, 0.4762], ["C", 0.1667, 0.6667, 0.4628], ["C", 0.3333, 0.0, 0.4628], ["C", 0.1667, 0.1667, 0.4628], ["C", 0.3333, 0.5, 0.4628], ["C", 0.5, 0.8333, 0.4628], ["C", 0.5, 0.3333, 0.4628], ["C", 0.6667, 0.6667, 0.4628], ["C", 0.8333, 0.0, 0.4628], ["C", 0.6667, 0.1667, 0.4628], ["C", 0.8333, 0.5, 0.4628], ["C", 0.0, 0.8333, 0.4628], ["C", 0.0, 0.3333, 0.4628], ["Si", 0.1667, 0.6667, 0.4226], ["Si", 0.3333, 0.0, 0.4226], ["Si", 0.1667, 0.1667, 0.4226], ["Si", 0.3333, 0.5, 0.4226], ["Si", 0.5, 0.8333, 0.4226], ["Si", 0.5, 0.3333, 0.4226], ["Si", 0.6667, 0.6667, 0.4226], ["Si", 0.8333, 0.0, 0.4226], ["Si", 0.6667, 0.1667, 0.4226], ["Si", 0.8333, 0.5, 0.4226], ["Si", 0.0, 0.8333, 0.4226], ["Si", 0.0, 0.3333, 0.4226], ["C", 1.0, 0.5, 0.4094], ["C", 0.1667, 0.8333, 0.4094], ["C", 0.0, 0.0, 0.4094], ["C", 0.1667, 0.3333, 0.4094], ["C", 0.3333, 0.6667, 0.4094], ["C", 0.3333, 0.1667, 0.4094], ["C", 0.5, 0.5, 0.4094], ["C", 0.6667, 0.8333, 0.4094], ["C", 0.5, 1.0, 0.4094], ["C", 0.6667, 0.3333, 0.4094], ["C", 0.8333, 0.6667, 0.4094], ["C", 0.8333, 0.1667, 0.4094], ["Si", 1.0, 0.5, 0.369], ["Si", 0.1667, 0.8333, 0.369], ["Si", 0.0, 0.0, 0.369], ["Si", 0.1667, 0.3333, 0.369], ["Si", 0.3333, 0.6667, 0.369], ["Si", 0.3333, 0.1667, 0.369], ["Si", 0.5, 0.5, 0.369], ["Si", 0.6667, 0.8333, 0.369], ["Si", 0.5, 1.0, 0.369], ["Si", 0.6667, 0.3333, 0.369], ["Si", 0.8333, 0.6667, 0.369], ["Si", 0.8333, 0.1667, 0.369], ["C", 0.1667, 0.6667, 0.3556], ["C", 0.3333, 0.0, 0.3556], ["C", 0.1667, 0.1667, 0.3556], ["C", 0.3333, 0.5, 0.3556], ["C", 0.5, 0.8333, 0.3556], ["C", 0.5, 0.3333, 0.3556], ["C", 0.6667, 0.6667, 0.3556], ["C", 0.8333, 0.0, 0.3556], ["C", 0.6667, 0.1667, 0.3556], ["C", 0.8333, 0.5, 0.3556], ["C", 0.0, 0.8333, 0.3556], ["C", 0.0, 0.3333, 0.3556], ["H", 0.1667, 0.6667, 0.3328], ["H", 0.3333, 0.0, 0.3328], ["H", 0.1667, 0.1667, 0.3328], ["H", 0.3333, 0.5, 0.3328], ["H", 0.5, 0.8333, 0.3328], ["H", 0.5, 0.3333, 0.3328], ["H", 0.6667, 0.6667, 0.3328], ["H", 0.8333, 0.0, 0.3328], ["H", 0.6667, 0.1667, 0.3328], ["H", 0.8333, 0.5, 0.3328], ["H", 0.0, 0.8333, 0.3328], ["H", 0.0, 0.3333, 0.3328], ["Si", 0.0054, 0.5046, 0.9993], ["Si", 0.1681, 0.8301, 0.999], ["Si", 0.0002, 0.0009, 0.0003], ["Si", 0.1705, 0.3371, 0.0001], ["Si", 0.3363, 0.6655, 0.001], ["Si", 0.3376, 0.1679, 0.9992], ["Si", 0.4979, 0.5014, 0.9998], ["Si", 0.6735, 0.8407, 0.9991], ["Si", 0.5022, 0.0026, 0.9995], ["Si", 0.6695, 0.3337, 0.0009], ["Si", 0.8298, 0.6651, 0.9999], ["Si", 0.8358, 0.1668, 0.0011], ["C", 0.1703, 0.6678, 0.0139], ["C", 0.3334, 0.9994, 0.0128], ["C", 0.1698, 0.1679, 0.0123], ["C", 0.3345, 0.5002, 0.0151], ["C", 0.5033, 0.8361, 0.0123], ["C", 0.5021, 0.3358, 0.0133], ["C", 0.6653, 0.669, 0.0129], ["C", 0.8364, 0.0016, 0.0151], ["C", 0.6684, 0.1667, 0.0141], ["C", 0.8363, 0.5013, 0.0131], ["C", 0.001, 0.8327, 0.0124], ["C", 0.0024, 0.3362, 0.0129], ["Si", 0.1672, 0.6668, 0.0537], ["Si", 0.3331, 0.9997, 0.0532], ["Si", 0.1675, 0.167, 0.0531], ["Si", 0.3335, 0.4998, 0.0542], ["Si", 0.5009, 0.8342, 0.0531], ["Si", 0.5, 0.3338, 0.0534], ["Si", 0.6662, 0.6672, 0.0533], ["Si", 0.8335, 0.9999, 0.0542], ["Si", 0.6667, 0.1663, 0.0538], ["Si", 0.834, 0.5002, 0.0534], ["Si", 0.0002, 0.8331, 0.0531], ["Si", 0.0006, 0.3342, 0.0533], ["C", 0.1667, 0.5, 0.0669], ["C", 0.3333, 0.8333, 0.0669], ["C", 0.1667, 1.0, 0.0669], ["C", 0.3333, 0.3333, 0.0669], ["C", 0.5, 0.6667, 0.0669], ["C", 0.5, 0.1667, 0.0669], ["C", 0.6667, 0.5, 0.0669], ["C", 0.8333, 0.8333, 0.0669], ["C", 0.6667, 1.0, 0.0669], ["C", 0.8333, 0.3333, 0.0669], ["C", 0.0, 0.6667, 0.0669], ["C", 0.0, 0.1667, 0.0669], ["Si", 0.1667, 0.5, 0.1072], ["Si", 0.3333, 0.8333, 0.1072], ["Si", 0.1667, 1.0, 0.1072], ["Si", 0.3333, 0.3333, 0.1072], ["Si", 0.5, 0.6667, 0.1072], ["Si", 0.5, 0.1667, 0.1072], ["Si", 0.6667, 0.5, 0.1072], ["Si", 0.8333, 0.8333, 0.1072], ["Si", 0.6667, 1.0, 0.1072], ["Si", 0.8333, 0.3333, 0.1072], ["Si", 0.0, 0.6667, 0.1072], ["Si", 0.0, 0.1667, 0.1072], ["C", 0.1667, 0.6667, 0.1206], ["C", 0.3333, 0.0, 0.1206], ["C", 0.1667, 0.1667, 0.1206], ["C", 0.3333, 0.5, 0.1206], ["C", 0.5, 0.8333, 0.1206], ["C", 0.5, 0.3333, 0.1206], ["C", 0.6667, 0.6667, 0.1206], ["C", 0.8333, 0.0, 0.1206], ["C", 0.6667, 0.1667, 0.1206], ["C", 0.8333, 0.5, 0.1206], ["C", 0.0, 0.8333, 0.1206], ["C", 0.0, 0.3333, 0.1206], ["Si", 0.1667, 0.6667, 0.1608], ["Si", 0.3333, 0.0, 0.1608], ["Si", 0.1667, 0.1667, 0.1608], ["Si", 0.3333, 0.5, 0.1608], ["Si", 0.5, 0.8333, 0.1608], ["Si", 0.5, 0.3333, 0.1608], ["Si", 0.6667, 0.6667, 0.1608], ["Si", 0.8333, 0.0, 0.1608], ["Si", 0.6667, 0.1667, 0.1608], ["Si", 0.8333, 0.5, 0.1608], ["Si", 0.0, 0.8333, 0.1608], ["Si", 0.0, 0.3333, 0.1608], ["C", 1.0, 0.5, 0.1741], ["C", 0.1667, 0.8333, 0.1741], ["C", 0.0, 0.0, 0.1741], ["C", 0.1667, 0.3333, 0.1741], ["C", 0.3333, 0.6667, 0.1741], ["C", 0.3333, 0.1667, 0.1741], ["C", 0.5, 0.5, 0.1741], ["C", 0.6667, 0.8333, 0.1741], ["C", 0.5, 1.0, 0.1741], ["C", 0.6667, 0.3333, 0.1741], ["C", 0.8333, 0.6667, 0.1741], ["C", 0.8333, 0.1667, 0.1741], ["Si", 1.0, 0.5, 0.2144], ["Si", 0.1667, 0.8333, 0.2144], ["Si", 0.0, 0.0, 0.2144], ["Si", 0.1667, 0.3333, 0.2144], ["Si", 0.3333, 0.6667, 0.2144], ["Si", 0.3333, 0.1667, 0.2144], ["Si", 0.5, 0.5, 0.2144], ["Si", 0.6667, 0.8333, 0.2144], ["Si", 0.5, 1.0, 0.2144], ["Si", 0.6667, 0.3333, 0.2144], ["Si", 0.8333, 0.6667, 0.2144], ["Si", 0.8333, 0.1667, 0.2144], ["C", 0.1667, 0.6667, 0.2279], ["C", 0.3333, 0.0, 0.2279], ["C", 0.1667, 0.1667, 0.2279], ["C", 0.3333, 0.5, 0.2279], ["C", 0.5, 0.8333, 0.2279], ["C", 0.5, 0.3333, 0.2279], ["C", 0.6667, 0.6667, 0.2279], ["C", 0.8333, 0.0, 0.2279], ["C", 0.6667, 0.1667, 0.2279], ["C", 0.8333, 0.5, 0.2279], ["C", 0.0, 0.8333, 0.2279], ["C", 0.0, 0.3333, 0.2279], ["H", 0.1667, 0.6667, 0.2506], ["H", 0.3333, 0.0, 0.2506], ["H", 0.1667, 0.1667, 0.2506], ["H", 0.3333, 0.5, 0.2506], ["H", 0.5, 0.8333, 0.2506], ["H", 0.5, 0.3333, 0.2506], ["H", 0.6667, 0.6667, 0.2506], ["H", 0.8333, 0.0, 0.2506], ["H", 0.6667, 0.1667, 0.2506], ["H", 0.8333, 0.5, 0.2506], ["H", 0.0, 0.8333, 0.2506], ["H", 0.0, 0.3333, 0.2506], ["O", 0.5808, 0.3543, 0.8635], ["Si", 0.1821, 0.8322, 0.6523], ["Si", 0.7463, 0.7611, 0.8844], ["O", 0.8814, 0.1919, 0.8684], ["Si", 0.799, 0.6479, 0.6541], ["O", 0.5432, 0.0345, 0.6208], ["O", 0.6084, 0.7207, 0.783], ["O", 0.4422, 0.0152, 0.8411], ["O", 0.3746, 0.6528, 0.8156], ["O", 0.2878, 0.9832, 0.7953], ["O", 0.1527, 0.3225, 0.6165], ["Si", 0.7709, 0.3719, 0.6898], ["O", 0.6632, 0.3209, 0.9665], ["O", 0.9705, 0.2717, 0.7996], ["Si", 0.1562, 0.0718, 0.6874], ["Ge", 0.5126, 0.1746, 0.9495], ["Si", 0.8417, 0.3007, 0.8098], ["O", 0.4436, 0.3234, 0.6627], ["O", 0.4369, 0.4467, 0.6136], ["Si", 0.9728, 0.1245, 0.7953], ["O", 0.37, 0.2051, 0.7624], ["O", 0.7005, 0.8724, 0.9647], ["O", 0.6458, 0.4562, 0.7573], ["O", 0.3561, 0.1697, 0.9644], ["O", 0.4993, 0.7186, 0.6669], ["Ge", 0.6784, 0.8315, 0.6551], ["O", 0.0091, 0.4939, 0.6209], ["O", 0.3379, 0.647, 0.9666], ["O", 0.6715, 0.4853, 0.9214], ["O", 0.8333, 0.4096, 0.7243], ["O", 0.3133, 0.505, 0.9179], ["Si", 0.1546, 0.1011, 0.8465], ["O", 0.8175, 0.8006, 0.6673], ["Si", 0.7229, 0.8684, 0.7674], ["O", 0.581, 0.7171, 0.8827], ["O", 0.5138, 0.5536, 0.8375], ["O", 0.7921, 0.7692, 0.9181], ["O", 0.1582, 0.9471, 0.8463], ["O", 0.1792, 0.8494, 0.6182], ["O", 0.8578, 0.9137, 0.8696], ["Si", 0.8053, 0.638, 0.9318], ["O", 0.3207, 0.1897, 0.8337], ["Si", 0.4544, 0.298, 0.6966], ["Ge", 0.9374, 0.084, 0.8841], ["Ge", 0.4785, 0.6954, 0.8492], ["O", 0.0215, 0.0247, 0.7085], ["O", 0.0416, 0.0991, 0.8237], ["O", 0.8408, 0.1527, 0.9668], ["O", 0.841, 0.8419, 0.7507], ["Si", 0.0444, 0.519, 0.6557], ["O", 0.8069, 0.6527, 0.9662], ["O", 0.6768, 0.8332, 0.6178], ["O", 0.0078, 0.0172, 0.6174], ["Si", 0.5337, 0.4146, 0.6359], ["O", 0.4032, 0.984, 0.744], ["O", 0.7086, 0.0036, 0.6629], ["O", 0.3104, 0.1418, 0.7031], ["Si", 0.3535, 0.6976, 0.6524], ["O", 0.3309, 0.8347, 0.6605], ["O", 0.9628, 0.661, 0.9245], ["O", 0.7862, 0.3378, 0.7808], ["O", 0.3855, 0.4644, 0.7758], ["Si", 0.6896, 0.1175, 0.6427], ["O", 0.7787, 0.6427, 0.8693], ["Ge", 0.6525, 0.5196, 0.8443], ["Si", 0.5708, 0.0007, 0.825], ["O", 0.7495, 0.5308, 0.8142], ["O", 0.1905, 0.3598, 0.9657], ["O", 0.6419, 0.9195, 0.7445], ["O", 0.8782, 0.0621, 0.9194], ["O", 0.9196, 0.607, 0.7663], ["O", 0.8255, 0.3784, 0.8927], ["O", 0.8229, 0.1792, 0.6189], ["Si", 0.3308, 0.5031, 0.9515], ["O", 0.355, 0.6847, 0.6178], ["O", 0.8097, 0.9889, 0.7918], ["O", 0.7873, 0.5255, 0.6755], ["O", 0.4346, 0.4098, 0.7175], ["O", 0.9831, 0.0045, 0.9658], ["O", 0.059, 0.1301, 0.7664], ["Si", 0.7945, 0.4475, 0.7553], ["O", 0.3691, 0.6989, 0.7614], ["O", 0.1489, 0.9455, 0.6675], ["O", 0.163, 0.8084, 0.9645], ["O", 0.3079, 0.1625, 0.6173], ["Ge", 0.462, 0.3892, 0.7537], ["O", 0.5946, 0.8847, 0.8421], ["Si", 0.8478, 0.0164, 0.9517], ["O", 0.3291, 0.6666, 0.8708], ["Ge", 0.0154, 0.9829, 0.744], ["O", 0.2037, 0.6701, 0.9199], ["O", 0.0863, 0.4446, 0.8845], ["O", 0.691, 0.2347, 0.6637], ["Ge", 0.6548, 0.3563, 0.8962], ["O", 0.5272, 0.9571, 0.7926], ["Si", 0.3127, 0.0312, 0.8282], ["Si", 0.2365, 0.574, 0.897], ["O", 0.5051, 0.0183, 0.9647], ["O", 0.5323, 0.1899, 0.9134], ["O", 0.1444, 0.1882, 0.6669], ["Ge", 0.4757, 0.8871, 0.7588], ["O", 0.0212, 0.5252, 0.9648], ["O", 0.5998, 0.2997, 0.7037], ["O", 0.6304, 0.5793, 0.6457], ["O", 0.8669, 0.6769, 0.621], ["Ge", 0.158, 0.175, 0.6311], ["Si", 0.3052, 0.0338, 0.7623], ["Si", 0.0916, 0.6662, 0.9428], ["O", 0.9149, 0.4118, 0.8374], ["Ge", 0.8995, 0.6926, 0.7973], ["O", 0.0503, 0.6752, 0.6613], ["Si", 0.929, 0.3617, 0.8695], ["Si", 0.4295, 0.628, 0.7854], ["O", 0.7087, 0.162, 0.8249], ["O", 0.936, 0.4018, 0.6773], ["O", 0.1223, 0.1505, 0.8772], ["O", 0.2085, 0.5511, 0.662], ["O", 0.4735, 0.5015, 0.9651], ["O", 0.1444, 0.9336, 0.7491], ["O", 0.6305, 0.3578, 0.6182]]}, "structure_after_r2scan": {"lattice_angstrom": [[9.228, 5.328, 0.0], [-9.228, 5.328, 0.0], [0.0, 0.0, 46.968]], "sites_fractional": [["Si", 0.0007, 0.4976, 0.586], ["Si", 0.1688, 0.8353, 0.584], ["Si", 0.9978, 0.0006, 0.5826], ["Si", 0.1638, 0.3333, 0.5821], ["Si", 0.3364, 0.6707, 0.5837], ["Si", 0.3282, 0.1648, 0.5823], ["Si", 0.4883, 0.4927, 0.5813], ["Si", 0.6671, 0.831, 0.5839], ["Si", 0.5085, 0.0063, 0.5858], ["Si", 0.6592, 0.3378, 0.5839], ["Si", 0.8371, 0.6664, 0.5865], ["Si", 0.8314, 0.1687, 0.584], ["C", 0.1653, 0.6659, 0.5713], ["C", 0.3368, 0.0003, 0.5711], ["C", 0.1638, 0.1661, 0.5685], ["C", 0.3282, 0.5022, 0.5689], ["C", 0.5024, 0.8368, 0.5707], ["C", 0.4942, 0.3297, 0.5682], ["C", 0.6652, 0.6615, 0.5715], ["C", 0.8306, 0.9998, 0.5702], ["C", 0.6664, 0.1723, 0.5706], ["C", 0.8336, 0.4997, 0.5719], ["C", 0.9992, 0.8326, 0.5709], ["C", 0.9972, 0.3331, 0.5701], ["Si", 0.1663, 0.6663, 0.5307], ["Si", 0.3351, 0.0004, 0.5305], ["Si", 0.1665, 0.1669, 0.5293], ["Si", 0.3324, 0.5008, 0.5295], ["Si", 0.5009, 0.8348, 0.5305], ["Si", 0.4993, 0.3324, 0.5292], ["Si", 0.6673, 0.6659, 0.5307], ["Si", 0.833, 0.0005, 0.5301], ["Si", 0.6667, 0.1681, 0.5304], ["Si", 0.834, 0.5003, 0.5309], ["Si", 0.9997, 0.8329, 0.5305], ["Si", 0.9994, 0.3337, 0.5301], ["C", 0.1667, 0.5, 0.5166], ["C", 0.3333, 0.8333, 0.5166], ["C", 0.1667, 1.0, 0.5166], ["C", 0.3333, 0.3333, 0.5166], ["C", 0.5, 0.6667, 0.5166], ["C", 0.5, 0.1667, 0.5166], ["C", 0.6667, 0.5, 0.5166], ["C", 0.8333, 0.8333, 0.5166], ["C", 0.6667, 1.0, 0.5166], ["C", 0.8333, 0.3333, 0.5166], ["C", 0.0, 0.6667, 0.5166], ["C", 0.0, 0.1667, 0.5166], ["Si", 0.1667, 0.5, 0.4762], ["Si", 0.3333, 0.8333, 0.4762], ["Si", 0.1667, 1.0, 0.4762], ["Si", 0.3333, 0.3333, 0.4762], ["Si", 0.5, 0.6667, 0.4762], ["Si", 0.5, 0.1667, 0.4762], ["Si", 0.6667, 0.5, 0.4762], ["Si", 0.8333, 0.8333, 0.4762], ["Si", 0.6667, 1.0, 0.4762], ["Si", 0.8333, 0.3333, 0.4762], ["Si", 0.0, 0.6667, 0.4762], ["Si", 0.0, 0.1667, 0.4762], ["C", 0.1667, 0.6667, 0.4628], ["C", 0.3333, 0.0, 0.4628], ["C", 0.1667, 0.1667, 0.4628], ["C", 0.3333, 0.5, 0.4628], ["C", 0.5, 0.8333, 0.4628], ["C", 0.5, 0.3333, 0.4628], ["C", 0.6667, 0.6667, 0.4628], ["C", 0.8333, 0.0, 0.4628], ["C", 0.6667, 0.1667, 0.4628], ["C", 0.8333, 0.5, 0.4628], ["C", 0.0, 0.8333, 0.4628], ["C", 0.0, 0.3333, 0.4628], ["Si", 0.1667, 0.6667, 0.4226], ["Si", 0.3333, 0.0, 0.4226], ["Si", 0.1667, 0.1667, 0.4226], ["Si", 0.3333, 0.5, 0.4226], ["Si", 0.5, 0.8333, 0.4226], ["Si", 0.5, 0.3333, 0.4226], ["Si", 0.6667, 0.6667, 0.4226], ["Si", 0.8333, 0.0, 0.4226], ["Si", 0.6667, 0.1667, 0.4226], ["Si", 0.8333, 0.5, 0.4226], ["Si", 0.0, 0.8333, 0.4226], ["Si", 0.0, 0.3333, 0.4226], ["C", 1.0, 0.5, 0.4094], ["C", 0.1667, 0.8333, 0.4094], ["C", 0.0, 0.0, 0.4094], ["C", 0.1667, 0.3333, 0.4094], ["C", 0.3333, 0.6667, 0.4094], ["C", 0.3333, 0.1667, 0.4094], ["C", 0.5, 0.5, 0.4094], ["C", 0.6667, 0.8333, 0.4094], ["C", 0.5, 1.0, 0.4094], ["C", 0.6667, 0.3333, 0.4094], ["C", 0.8333, 0.6667, 0.4094], ["C", 0.8333, 0.1667, 0.4094], ["Si", 1.0, 0.5, 0.369], ["Si", 0.1667, 0.8333, 0.369], ["Si", 0.0, 0.0, 0.369], ["Si", 0.1667, 0.3333, 0.369], ["Si", 0.3333, 0.6667, 0.369], ["Si", 0.3333, 0.1667, 0.369], ["Si", 0.5, 0.5, 0.369], ["Si", 0.6667, 0.8333, 0.369], ["Si", 0.5, 1.0, 0.369], ["Si", 0.6667, 0.3333, 0.369], ["Si", 0.8333, 0.6667, 0.369], ["Si", 0.8333, 0.1667, 0.369], ["C", 0.1667, 0.6667, 0.3556], ["C", 0.3333, 0.0, 0.3556], ["C", 0.1667, 0.1667, 0.3556], ["C", 0.3333, 0.5, 0.3556], ["C", 0.5, 0.8333, 0.3556], ["C", 0.5, 0.3333, 0.3556], ["C", 0.6667, 0.6667, 0.3556], ["C", 0.8333, 0.0, 0.3556], ["C", 0.6667, 0.1667, 0.3556], ["C", 0.8333, 0.5, 0.3556], ["C", 0.0, 0.8333, 0.3556], ["C", 0.0, 0.3333, 0.3556], ["H", 0.1667, 0.6667, 0.3328], ["H", 0.3333, 0.0, 0.3328], ["H", 0.1667, 0.1667, 0.3328], ["H", 0.3333, 0.5, 0.3328], ["H", 0.5, 0.8333, 0.3328], ["H", 0.5, 0.3333, 0.3328], ["H", 0.6667, 0.6667, 0.3328], ["H", 0.8333, 0.0, 0.3328], ["H", 0.6667, 0.1667, 0.3328], ["H", 0.8333, 0.5, 0.3328], ["H", 0.0, 0.8333, 0.3328], ["H", 0.0, 0.3333, 0.3328], ["Si", 0.0051, 0.5034, 0.9992], ["Si", 0.1674, 0.8289, 0.9988], ["Si", 1.0, 0.0002, 0.0001], ["Si", 0.1697, 0.3354, 0.0001], ["Si", 0.3357, 0.6643, 0.0008], ["Si", 0.3361, 0.1666, 0.9993], ["Si", 0.498, 0.5001, 0.9997], ["Si", 0.6727, 0.8391, 0.9991], ["Si", 0.5011, 0.0007, 0.9996], ["Si", 0.6685, 0.3324, 0.0006], ["Si", 0.8295, 0.6635, 0.9995], ["Si", 0.8351, 0.1661, 0.0009], ["C", 0.1698, 0.6667, 0.0138], ["C", 0.3321, 0.9977, 0.0128], ["C", 0.1687, 0.1665, 0.0123], ["C", 0.334, 0.4989, 0.015], ["C", 0.5024, 0.8343, 0.0122], ["C", 0.5013, 0.3345, 0.0132], ["C", 0.6655, 0.6677, 0.0126], ["C", 0.8356, 0.0005, 0.0149], ["C", 0.6678, 0.1656, 0.0139], ["C", 0.8355, 0.4998, 0.0128], ["C", 0.0001, 0.8314, 0.012], ["C", 0.0016, 0.3348, 0.0127], ["Si", 0.1674, 0.6669, 0.0535], ["Si", 0.3329, 0.9994, 0.0531], ["Si", 0.1675, 0.1669, 0.0531], ["Si", 0.3336, 0.4999, 0.0541], ["Si", 0.5009, 0.834, 0.053], ["Si", 0.5002, 0.3339, 0.0533], ["Si", 0.6663, 0.6672, 0.0531], ["Si", 0.8336, 1.0, 0.054], ["Si", 0.6669, 0.1664, 0.0536], ["Si", 0.834, 0.5, 0.0532], ["Si", 0.0002, 0.8331, 0.0529], ["Si", 0.0006, 0.3342, 0.0532], ["C", 0.1667, 0.5, 0.0669], ["C", 0.3333, 0.8333, 0.0669], ["C", 0.1667, 1.0, 0.0669], ["C", 0.3333, 0.3333, 0.0669], ["C", 0.5, 0.6667, 0.0669], ["C", 0.5, 0.1667, 0.0669], ["C", 0.6667, 0.5, 0.0669], ["C", 0.8333, 0.8333, 0.0669], ["C", 0.6667, 1.0, 0.0669], ["C", 0.8333, 0.3333, 0.0669], ["C", 0.0, 0.6667, 0.0669], ["C", 0.0, 0.1667, 0.0669], ["Si", 0.1667, 0.5, 0.1072], ["Si", 0.3333, 0.8333, 0.1072], ["Si", 0.1667, 1.0, 0.1072], ["Si", 0.3333, 0.3333, 0.1072], ["Si", 0.5, 0.6667, 0.1072], ["Si", 0.5, 0.1667, 0.1072], ["Si", 0.6667, 0.5, 0.1072], ["Si", 0.8333, 0.8333, 0.1072], ["Si", 0.6667, 1.0, 0.1072], ["Si", 0.8333, 0.3333, 0.1072], ["Si", 0.0, 0.6667, 0.1072], ["Si", 0.0, 0.1667, 0.1072], ["C", 0.1667, 0.6667, 0.1206], ["C", 0.3333, 0.0, 0.1206], ["C", 0.1667, 0.1667, 0.1206], ["C", 0.3333, 0.5, 0.1206], ["C", 0.5, 0.8333, 0.1206], ["C", 0.5, 0.3333, 0.1206], ["C", 0.6667, 0.6667, 0.1206], ["C", 0.8333, 0.0, 0.1206], ["C", 0.6667, 0.1667, 0.1206], ["C", 0.8333, 0.5, 0.1206], ["C", 0.0, 0.8333, 0.1206], ["C", 0.0, 0.3333, 0.1206], ["Si", 0.1667, 0.6667, 0.1608], ["Si", 0.3333, 0.0, 0.1608], ["Si", 0.1667, 0.1667, 0.1608], ["Si", 0.3333, 0.5, 0.1608], ["Si", 0.5, 0.8333, 0.1608], ["Si", 0.5, 0.3333, 0.1608], ["Si", 0.6667, 0.6667, 0.1608], ["Si", 0.8333, 0.0, 0.1608], ["Si", 0.6667, 0.1667, 0.1608], ["Si", 0.8333, 0.5, 0.1608], ["Si", 0.0, 0.8333, 0.1608], ["Si", 0.0, 0.3333, 0.1608], ["C", 1.0, 0.5, 0.1741], ["C", 0.1667, 0.8333, 0.1741], ["C", 0.0, 0.0, 0.1741], ["C", 0.1667, 0.3333, 0.1741], ["C", 0.3333, 0.6667, 0.1741], ["C", 0.3333, 0.1667, 0.1741], ["C", 0.5, 0.5, 0.1741], ["C", 0.6667, 0.8333, 0.1741], ["C", 0.5, 1.0, 0.1741], ["C", 0.6667, 0.3333, 0.1741], ["C", 0.8333, 0.6667, 0.1741], ["C", 0.8333, 0.1667, 0.1741], ["Si", 1.0, 0.5, 0.2144], ["Si", 0.1667, 0.8333, 0.2144], ["Si", 0.0, 0.0, 0.2144], ["Si", 0.1667, 0.3333, 0.2144], ["Si", 0.3333, 0.6667, 0.2144], ["Si", 0.3333, 0.1667, 0.2144], ["Si", 0.5, 0.5, 0.2144], ["Si", 0.6667, 0.8333, 0.2144], ["Si", 0.5, 1.0, 0.2144], ["Si", 0.6667, 0.3333, 0.2144], ["Si", 0.8333, 0.6667, 0.2144], ["Si", 0.8333, 0.1667, 0.2144], ["C", 0.1667, 0.6667, 0.2279], ["C", 0.3333, 0.0, 0.2279], ["C", 0.1667, 0.1667, 0.2279], ["C", 0.3333, 0.5, 0.2279], ["C", 0.5, 0.8333, 0.2279], ["C", 0.5, 0.3333, 0.2279], ["C", 0.6667, 0.6667, 0.2279], ["C", 0.8333, 0.0, 0.2279], ["C", 0.6667, 0.1667, 0.2279], ["C", 0.8333, 0.5, 0.2279], ["C", 0.0, 0.8333, 0.2279], ["C", 0.0, 0.3333, 0.2279], ["H", 0.1667, 0.6667, 0.2506], ["H", 0.3333, 0.0, 0.2506], ["H", 0.1667, 0.1667, 0.2506], ["H", 0.3333, 0.5, 0.2506], ["H", 0.5, 0.8333, 0.2506], ["H", 0.5, 0.3333, 0.2506], ["H", 0.6667, 0.6667, 0.2506], ["H", 0.8333, 0.0, 0.2506], ["H", 0.6667, 0.1667, 0.2506], ["H", 0.8333, 0.5, 0.2506], ["H", 0.0, 0.8333, 0.2506], ["H", 0.0, 0.3333, 0.2506], ["O", 0.5929, 0.3415, 0.8627], ["Si", 0.1798, 0.8234, 0.6521], ["Si", 0.747, 0.7486, 0.8835], ["O", 0.9034, 0.1849, 0.8663], ["Si", 0.796, 0.6385, 0.6544], ["O", 0.5421, 0.0261, 0.6205], ["O", 0.609, 0.6961, 0.7833], ["O", 0.4364, 0.9807, 0.8407], ["O", 0.37, 0.6258, 0.8151], ["O", 0.2871, 0.9606, 0.7948], ["O", 0.1516, 0.3166, 0.6167], ["Si", 0.7706, 0.3609, 0.6888], ["O", 0.6594, 0.3173, 0.966], ["O", 0.9676, 0.2483, 0.8006], ["Si", 0.1522, 0.0598, 0.6876], ["Ge", 0.5071, 0.1689, 0.95], ["Si", 0.8394, 0.2775, 0.8108], ["O", 0.4427, 0.3117, 0.6627], ["O", 0.4383, 0.4443, 0.6139], ["Si", 0.9745, 0.1032, 0.7965], ["O", 0.3795, 0.1827, 0.7613], ["O", 0.7, 0.8693, 0.9645], ["O", 0.6489, 0.4387, 0.7575], ["O", 0.3521, 0.1667, 0.9643], ["O", 0.4974, 0.7107, 0.6667], ["Ge", 0.6765, 0.8224, 0.655], ["O", 0.0053, 0.485, 0.6205], ["O", 0.3366, 0.6434, 0.9663], ["O", 0.676, 0.4782, 0.9197], ["O", 0.8267, 0.3894, 0.7241], ["O", 0.3138, 0.5001, 0.9179], ["Si", 0.1542, 0.0733, 0.8474], ["O", 0.8167, 0.7927, 0.6672], ["Si", 0.727, 0.8447, 0.7685], ["O", 0.5782, 0.6914, 0.8818], ["O", 0.5079, 0.5277, 0.8374], ["O", 0.7941, 0.759, 0.9169], ["O", 0.1513, 0.9158, 0.8452], ["O", 0.1796, 0.8427, 0.6181], ["O", 0.8498, 0.9032, 0.8687], ["Si", 0.8075, 0.6296, 0.9315], ["O", 0.3217, 0.16, 0.8352], ["Si", 0.4527, 0.2823, 0.6964], ["Ge", 0.941, 0.0696, 0.8849], ["Ge", 0.4737, 0.6718, 0.849], ["O", 0.02, 0.0093, 0.7094], ["O", 0.048, 0.0802, 0.8241], ["O", 0.8398, 0.1512, 0.9664], ["O", 0.8491, 0.8179, 0.753], ["Si", 0.0433, 0.5107, 0.655], ["O", 0.8074, 0.6472, 0.9656], ["O", 0.6759, 0.8262, 0.6178], ["O", 0.0061, 0.0128, 0.6174], ["Si", 0.531, 0.4066, 0.636], ["O", 0.4042, 0.9566, 0.7434], ["O", 0.7068, 0.9951, 0.6626], ["O", 0.308, 0.1277, 0.7027], ["Si", 0.3514, 0.6897, 0.6524], ["O", 0.3278, 0.8258, 0.6609], ["O", 0.964, 0.6519, 0.9236], ["O", 0.7876, 0.3184, 0.7815], ["O", 0.3853, 0.4393, 0.7758], ["Si", 0.6885, 0.1069, 0.6419], ["O", 0.7869, 0.6379, 0.867], ["Ge", 0.6538, 0.5065, 0.8448], ["Si", 0.5691, 0.9749, 0.8246], ["O", 0.7478, 0.52, 0.8132], ["O", 0.1903, 0.3561, 0.9655], ["O", 0.6495, 0.8966, 0.7449], ["O", 0.8708, 0.0514, 0.9189], ["O", 0.9258, 0.5861, 0.766], ["O", 0.8194, 0.3457, 0.8936], ["O", 0.822, 0.1702, 0.6185], ["Si", 0.3307, 0.4996, 0.9517], ["O", 0.3532, 0.6802, 0.6178], ["O", 0.8129, 0.9646, 0.7929], ["O", 0.7858, 0.5153, 0.6758], ["O", 0.4403, 0.395, 0.718], ["O", 0.9834, 0.0048, 0.9655], ["O", 0.0612, 0.1118, 0.7673], ["Si", 0.7936, 0.4249, 0.7558], ["O", 0.3736, 0.6752, 0.7605], ["O", 0.1443, 0.9361, 0.6668], ["O", 0.1622, 0.8059, 0.964], ["O", 0.3066, 0.1591, 0.6172], ["Ge", 0.4642, 0.3671, 0.7541], ["O", 0.5951, 0.8571, 0.8403], ["Si", 0.8463, 0.0142, 0.9519], ["O", 0.33, 0.6564, 0.8704], ["Ge", 0.0196, 0.966, 0.7448], ["O", 0.2062, 0.6682, 0.9195], ["O", 0.0873, 0.4414, 0.8845], ["O", 0.695, 0.2303, 0.6621], ["Ge", 0.6561, 0.341, 0.8967], ["O", 0.5295, 0.9377, 0.7918], ["Si", 0.3091, 0.0013, 0.8282], ["Si", 0.2377, 0.5695, 0.8973], ["O", 0.502, 0.0137, 0.9647], ["O", 0.5246, 0.1803, 0.9136], ["O", 0.1411, 0.1773, 0.6673], ["Ge", 0.4808, 0.8633, 0.7583], ["O", 0.0222, 0.5223, 0.9646], ["O", 0.5974, 0.2776, 0.7024], ["O", 0.6261, 0.5692, 0.6472], ["O", 0.8605, 0.6672, 0.6211], ["Ge", 0.156, 0.1686, 0.6313], ["Si", 0.3098, 0.0103, 0.7618], ["Si", 0.0939, 0.6632, 0.9428], ["O", 0.9078, 0.3931, 0.8377], ["Ge", 0.8993, 0.6682, 0.7963], ["O", 0.0472, 0.6656, 0.6605], ["Si", 0.931, 0.3474, 0.87], ["Si", 0.4296, 0.6036, 0.7852], ["O", 0.7042, 0.1381, 0.825], ["O", 0.9361, 0.3927, 0.677], ["O", 0.1233, 0.1194, 0.8786], ["O", 0.2065, 0.5418, 0.6615], ["O", 0.4744, 0.4995, 0.9648], ["O", 0.1493, 0.9164, 0.748], ["O", 0.6284, 0.3526, 0.6179]]}, "definitions": "The barrier for holes is the channel's valence edge less the insulator's, and that for electrons is the insulator's conduction edge less the channel's. By our own rule, the glass's valence edge passes over one filled level for every 20 anions, which in oxides usually puts it 0.2 to 0.7 eV under the highest, and with nitrogen can put it further. Its conduction edge passes over up to as many empty levels that are spread over fewer than ten atoms.", "run_times": ["r²SCAN and HSE06 on the channel's crystal (8 atoms): 8 s on 16 vCPUs (Intel Xeon).", "melt, quench and vibrations of the glass with PET-MAD, 6 runs (120 atoms): 1,180 to 2,224 s each on 4 vCPUs (AMD EPYC, Intel Xeon).", "r²SCAN relaxation of the glass in the DFT code, 6 runs (120 atoms): 95 to 246 s each on 16 vCPUs (AMD EPYC, Intel Xeon).", "levels of the glass in the DFT code, once with HSE06 and twice with dielectric-dependent PBE0, 6 runs (120 atoms): 286 to 622 s each on 16 vCPUs (AMD EPYC).", "melt and quench of the insulator on the channel with PET-MAD, 10 runs (288 atoms): 823 to 2,573 s each on 16 vCPUs (AMD EPYC, Intel Xeon).", "r²SCAN relaxation of the stack in the DFT code, 10 runs (384 atoms): 162 to 491 s each on 16 vCPUs (AMD EPYC, Intel Xeon)."]}